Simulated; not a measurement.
{"formula": "NbV2Sn", "space_group": "P4/mmm", "property": "electric field gradients and quadrupole couplings", "method": {"name": "r²SCAN", "program": "dft", "known_error": "In our tests on 74 crystals, none a known magnet or with a U, 83 quadrupole couplings lay typically 10% from the measured ones, but small ones can be far off, and in four salts with nearly degenerate d orbitals Fe's Mössbauer splittings were mostly 1.6 to 3 times too large."}, "notes": ["The gradients are for atoms at rest. Vzz is the tensor's principal value of largest size. A coupling is the size of eQVzz/h, for the isotope's tabulated quadrupole moment Q (Stone, IAEA, INDC(NDS)-0833, 2021).", "Spin–orbit coupling is left out, which can move the gradients at and beside Sn. In our tests it moved some heavy elements' by next to nothing, and Bi's in Bi₂Se₃ by over half.", "The gradients are those of the magnetic state, whose order, uneven filling of the orbitals or slight distortion can give a site a gradient or an asymmetry that the structure's symmetry forbids. Where it makes a site's atoms differ, the largest is given. An NQR line leaves out the hyperfine field of that order, which would split it.", "The remaining notes are on the crystal's structure and ground state.", "r²SCAN can give a metal moments that are too large, or that the real one lacks, and can choose the wrong order.", "r²SCAN's large moments on V made several metals' volumes over 5% too large in our tests."], "caution": "Some of these results are doubtful; see the notes after them.", "values": {"sites": {"Nb": {"Vzz_1e21_V_per_m2": 8.05, "asymmetry": 0.0, "Vzz_axis": "along c (towards a neighbouring Sn)", "isotope": "93Nb", "quadrupole_coupling_size_MHz": 62.3, "highest_NQR_line_MHz": 10.4}, "V": {"Vzz_1e21_V_per_m2": -3.88, "asymmetry": 0.0, "isotope": "51V", "quadrupole_coupling_size_MHz": 4.88, "highest_NQR_line_MHz": 1.04}, "Sn": {"Vzz_1e21_V_per_m2": -12.2, "asymmetry": 0.0}}}, "structure": {"cell": {"a": 3.364, "c": 5.997}, "sites": [["Nb", "1a", 0, 0, 0], ["V", "2h", 0.5, 0.5, 0.2317], ["Sn", "1b", 0, 0, 0.5]], "relaxed_in": "r²SCAN", "starting_structure": "a calculated one from the Alexandria database"}, "ground_state": {"method": "r²SCAN", "program": "dft", "energy_above_hull_meV_per_atom": 61, "magnetic_order": "antiferromagnetic"}, "notes_on_the_results": {"notes": ["By Löwdin's projections, Nb's d orbitals hold 4.50 electrons, and dxy + dx²−y² − (dxz + dyz)/2 − dz² is +0.10, with z along the axis of Vzz. These counts move charge from anions to cations, so they compare only between sites with like neighbours, and to about 0.03 electron. A positive imbalance makes Vzz more positive, but uneven p orbitals, which aren't counted, often outweigh it.", "At V and Sn, a coarser mesh of k-points may change the gradient by up to a quarter, or by 0.04 × 10²¹ V/m² where it is small."]}, "run_times": {"this_property": ["r²SCAN single point with electric field gradients, 2 runs (8 atoms, spin-polarised): 30 s (1,372 k-points) and 32 s (2,880 k-points) on 16 vCPUs.", "r²SCAN single point (8 atoms, 640 k-points, spin-polarised): 51 s on 4 vCPUs (Intel Xeon).", "Together these used 20 vCPU-minutes."]}}